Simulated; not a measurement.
{"formula": "TiCo3Zn2", "space_group": "Cmmm", "property": "magnetic moments under pressure", "method": {"name": "r²SCAN, from cells of slightly less and more volume with the shape and atoms relaxed, at 0 K", "program": "dft", "known_error": "In our tests of r²SCAN on three strongly magnetic metals, the net moment's fall with pressure was within 12% of the measured one in two of them, but three times too small in YFe₂, and in 29 crystals whose d ln m/d ln V was 1 or more, another meta-GGA found no magnetic order in half, and typically differed by a factor of two in the rest."}, "notes": ["The remaining notes are on the crystal's structure and ground state.", "r²SCAN puts the magnetic metals Cr, Fe and Co too low in energy beside many of their compounds, so one that has been made can seem unstable, most of all where that element is among its competing phases.", "r²SCAN can give a metal moments that are too large, or that the real one lacks, and can choose the wrong order."], "caution": "The crystal's structure or ground state is in some doubt; see the notes after the results.", "values": {"log_moment_slope_with_log_volume": 2.36, "hydrostatic_bulk_modulus_GPa": 146}, "structure": {"cell": {"a": 4.131, "b": 12.398, "c": 5.697}, "sites": [["Ti", "4i", 0, 0.1617, 0], ["Co", "4k", 0, 0, 0.2582], ["Co", "8n", 0, 0.3324, 0.2487], ["Zn", "2b", 0.5, 0, 0], ["Zn", "2c", 0.5, 0, 0.5], ["Zn", "4j", 0, 0.1693, 0.5]], "relaxed_in": "r²SCAN", "starting_structure": "a calculated one from the Alexandria database"}, "ground_state": {"method": "r²SCAN", "program": "dft", "energy_above_hull_meV_per_atom": 53, "magnetic_order": "antiferromagnetic"}, "notes_on_the_results": {"notes": ["With 2% less and more volume (steps of 0.02 in ln V), and the shape and atoms relaxed, in the same magnetic order, the pressure changes by +3.05 and −2.78 GPa, which is a bulk modulus of 146 GPa. Each 1% of volume changes a by 0.33%, b by 0.33% and c by 0.34%.", "The integral of the spin density's size, which is 0.71 μB per atom, changes by −4.88% when squeezed and by +4.58% when stretched, so d ln m/d ln V is 2.36.", "The remaining notes are on the crystal's structure and ground state.", "In its magnetic order, a distortion strains the crystal by up to 2.1% and shifts atoms by up to 0.01 Å, which is averaged out in the structure that is given."]}, "run_times": {"this_property": ["r²SCAN relaxation in a fixed cell, 9 runs (24 atoms, 288 k-points, spin-polarised): from 31 s (2 steps) to 2.9 min (3 steps) on 16 vCPUs, summing to 14 min."]}}